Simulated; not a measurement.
{"formula": "Sc2ZrCo3", "space_group": "P-3m1", "property": "magnetocrystalline anisotropy and orbital moments", "method": {"name": "r²SCAN with spin–orbit coupling, in the projected form, by second variation, summed by tetrahedra", "program": "dft", "known_error": "On 20 ferromagnetic metals in our tests, given their measured structures and orders, it had the measured easy direction for 16 and the anisotropy constant within a factor of two for 10, but another order can reverse its sign. r²SCAN has no unique form for spins that can tilt. On 60 random magnets with small cells, in the DFT code but with smearing, older PAW data and coarser k-meshes, the spin–orbit part in its multicollinear form, which we trust less, differed from the projected form's by a median of 21%, and had the other sign for 6. In the projected form, second variation came within 10% of self-consistent runs for 56 of the 58 of those that had both."}, "notes": ["The anisotropy is for 0 K, and includes the dipolar energy. We haven't tested the orbital moments against measurements.", "An element's sites are numbered as they come in the structure.", "The remaining notes are on the crystal's structure and ground state.", "r²SCAN can give a metal moments that are too large, or that the real one lacks, and can choose the wrong order."], "values": {"anisotropy_constant_MJ_per_m3": 0.052, "anisotropy_energy_meV_per_magnetic_atom": 0.01, "easy_axis": "c", "direction_is_clear_of_the_k_point_error": true, "spin_magnetisation_T": 0.17, "orbital_moments_μB": {"spins along c": {"Sc1": -0.011, "Sc2": -0.012, "Sc3": -0.011, "Zr": -0.008, "Co1": 0.044, "Co2": 0.044, "Co3": 0.041}, "spins along a": {"Sc1": -0.008, "Sc2": -0.012, "Sc3": -0.011, "Zr": -0.01, "Co1": 0.043, "Co2": 0.043, "Co3": 0.042}}}, "structure": {"cell": {"a": 4.471, "c": 10.955}, "sites": [["Sc", "1a", 0, 0, 0], ["Sc", "1b", 0, 0, 0.5], ["Sc", "2d", "1/3", "2/3", 0.1624], ["Zr", "2d", "1/3", "2/3", 0.6683], ["Co", "2c", 0, 0, 0.252], ["Co", "2d", "1/3", "2/3", 0.4161], ["Co", "2d", "1/3", "2/3", 0.9141]], "relaxed_in": "r²SCAN", "starting_structure": "a calculated one from the Alexandria database"}, "ground_state": {"method": "r²SCAN", "program": "dft", "energy_above_hull_meV_per_atom": 0, "magnetic_order": "ferromagnetic"}, "notes_on_the_results": {"notes": ["Spin–orbit coupling is added to the collinear state by second variation. In r²SCAN the spin moments within atomic spheres are Sc1 −0.36, Sc2 −0.31, Sc3 −0.33, Zr −0.34, Co1 1.26, Co2 1.27, Co3 1.23 μB. The magnetic atoms are taken to be those of Co1, Co2 and Co3.", "The easy axis is c. Spins at right angles to it, along a, cost 0.0103 meV per magnetic atom more, so K = 0.052 MJ/m³, to within about 0.005 from the k-points and how they are summed.", "In meV per magnetic atom, the energy along a less that along c is made of +0.0100 from spin–orbit coupling in second variation with smearing, +0.0003 from removing the smearing and +0.0000 from the dipolar fields between the atoms (without a sample's shape). Half the change in each element's spin–orbit energy is Sc −0.0017, Zr +0.0124, Co −0.0010. That splits what two elements cause together equally between them, and would add up to the first part if second order were exact.", "Orbital moments are means over a site's atoms, projected on orthogonalised (Löwdin) atomic orbitals, in second variation, and positive where parallel to the atom's spin.", "The anisotropy field 2|K|/M would be 0.75 T and the hardness 1.48, but no field, magnetic hardness or energy product is given as a value where μ₀M is under 0.2 T.", "The dipolar part is summed over the spin density of the run without spin–orbit coupling. It leaves out each atom's field on itself, taking an atom to be all the points that lie nearest to it.", "In its projected form, r²SCAN sees the spin density only along the direction that is being tested, so a tilt of the spins away from that direction has no exchange field.", "The finest k-mesh has 1,944 points. The directions' energies are summed on it by tetrahedra, which have no smearing but converge more slowly with the k-mesh. The density, the spin and orbital moments and the elements' shares have a Gaussian smearing of 0.1 eV. The PAW data and the cutoff, of 561 eV, are the defaults of the DFT code."]}, "run_times": {"this_property": ["r²SCAN single point (12 atoms, 243 k-points, spin-polarised): 62 s on 4 vCPUs (Intel Xeon).", "NumPy and SciPy, dipolar sum over the spin density: 14 s on 4 vCPUs (Intel Xeon).", "r²SCAN single point with force-theorem magnetic anisotropy, continued from the converged state (12 atoms, 243 k-points, 1,944-point k-mesh for the non-self-consistent bands, spin-polarised): 10 min on 4 vCPUs (Intel Xeon).", "Together these used 47 vCPU-minutes."]}}